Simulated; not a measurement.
{"fragment": "Ir(MeCp)(chd)", "formula": "IrC12H15", "covered_by": "(MeCp)*, 3 in the cell, or 1.6 a nm²", "abbreviations": {"MeCp": "methylcyclopentadienyl, C6H7", "chd": "1,3-cyclohexadiene, C6H8"}, "face": "Ir(211)", "about": "Part of a network of reactions for the thermal atomic layer deposition of Ir on itself. The slab was cut from the crystal at rev-vdW-DF2's lattice (a = 3.859 Å), and is 8.5 Å thick, with its lowest 50% of atoms held. It has (111) terraces three atoms wide, between (100) steps. In rev-vdW-DF2's tests of this slab with Cl, CO and an adatom, a finer k-mesh than the energies' moved an energy of adsorption by up to 0.008 eV (0.4%), a wider cell (where the site was the same) by 0.009 eV (0.5%), and more held layers by 0.02 eV (1.2%), where the percentages are of those energies' mean size.", "method": "Plane-wave PAW DFT in our DFT code. rev-vdW-DF2 made the structures and vibrations, from starts that learned potentials proposed, and r²SCAN+rVV10, optB88-vdW and RPBE are single points on those structures. optB88-vdW is close kin to rev-vdW-DF2, so their agreement shows little. RPBE has no dispersion, so it binds large fragments too weakly, to the slab and to each other. A star marks what is adsorbed. Energies are electronic, with no zero-point energy unless they say so. PET-MAD ran with D3 dispersion. The slab is Ir120, with its lowest 60 atoms held, in a cell of 1.82 nm² by 27.5 Å, with a dipole correction. Its k-mesh is 2×2 shifted for structures and 2×2 shifted for energies, which are extrapolated from a Gaussian smearing of 0.2 eV. Each energy had a search for lower electronic states. rev-vdW-DF2's also tested for a magnet, and the other methods have spin only where it found one. In a bond or a structure the slab's atoms are marked (s) and the layer's (l), and z is from the slab's highest atom under the layer alone. Atoms count as bonded within 1.22 times the sum of their covalent radii plus 0.1 Å, and hollows of different stacking aren't told apart. Wavenumbers are with the slab held still, so by the reduced mass the stretch of a bond to one of its atoms is too low, by up to about half where that atom is much the lighter. The layer is held still too, so the stretch of a heavy atom's bond to one of its light atoms can be several times too low. The layer's copies are spectators, and whatever the equation names is added to them. Every structure has that same count, which stay whole on the slab but are arranged anew, and its energy is taken against the layer alone, as its own search arranged it, which needn't be the lowest way. What is added can squeeze the spectators into the rest of a small cell, which can cost more than on a wide face at this coverage. Only a metal atom that is added, bare or in a complex, may bond to spectators, and not if one of its ligands is their like. Any other bond to one counts as another species, and so as another step. Whether such a layer would form, or last at a process's temperature, isn't tested here.", "the_layer_alone_in_rev-vdW-DF2": {"copies_by_their_bonds": {"C to 1 Ir (×5)": 2, "C to 1 Ir (×4)": 1}}, "known_errors": ["Against 9 binding energies of H, O and small molecules on Ru, Rh and Ir, derived from measurements, the mean absolute error was 0.33 eV (29% of the mean size) in rev-vdW-DF2, 0.49 (43%) in r²SCAN+rVV10, 0.33 (29%) in optB88-vdW and 0.29 (25%) in RPBE. In rev-vdW-DF2, all of them were too strong. RPBE's error is mostly that of NH₃ and two alkanes, which it binds too weakly or not at all. In rev-vdW-DF2, 7 differences between them of over 0.2 eV (0.61 on average) were 25% off, and 100% had the right sign. So rev-vdW-DF2 missed our pass mark (0.2 eV and 25%, with differences under 50% off and 85% right in sign). Trends between faces are barely tested. No measured case had a halogen, a precursor or a large ligand, or was on Mo or a compound.", "In all 26 whole reactions that were checked against tabulated enthalpies (of metal halides, carbonyls and RuO₄), all four methods put the way from the gaseous precursor to the film too far uphill, by a mean 1.6 to 1.9 eV a molecule (47% to 57% of the mean size). Their spread doesn't show this error, and how it's shared among the steps is unknown.", "That check is of clean faces. Among spectators only two values were checked, water's binding among O on Ru and CO's barrier to burning among O on Rh (with 0.44 of a layer, against the measured 0.5), and the mean absolute error was 0.18 eV (20% of the mean size) in rev-vdW-DF2, 0.33 (37%) in r²SCAN+rVV10, 0.18 (21%) in optB88-vdW and 0.27 (30%) in RPBE. These are too few for a pass.", "A lower arrangement may exist. A fragment that is no step's reactant has seldom had such a start.", "It found one for 1 of the 2 that had none.", "In 14 random cases with no spin in the narrower cells, VASP's r²SCAN+rVV10 gave the saddles' heights over their two ends within 0.008 eV of this program's on average (1.0% of their mean size), and 0.04 eV at worst."], "search": "The learned potential PET-MAD relaxed 56 starts, and then 48 changes to the lowest. The starts brought the free molecule down onto the layer or into a hole in it, or took its poses from the clean face, so a lower form may lie behind a barrier. Some were set aside, as it broke up (1 start). Another learned potential relaxed the lowest again. DFT relaxed 4 of the proposed structures.", "reaction": "Ir(MeCp)(chd)(g) → Ir(MeCp)(chd)*", "its_energy_eV": {"covered": {"rev-vdW-DF2": -3.14, "r²SCAN+rVV10": -3.83, "optB88-vdW": -2.95, "signs": "differ, but only by RPBE's"}, "clean": {"rev-vdW-DF2": -4.9, "r²SCAN+rVV10": -5.58, "optB88-vdW": -4.77, "RPBE": -1.95}}, "rise_from_the_clean_face_eV": {"rev-vdW-DF2": 1.76, "r²SCAN+rVV10": 1.76, "optB88-vdW": 1.82, "RPBE": 3.07, "range": "1.31 eV, 62% of their mean size (0.06 eV without RPBE)", "signs": "agree"}, "entrance": "PET-MAD pressed the molecule through the layer onto the slab and lifted it off in several ways, and DFT relaxed only the highest point of the lowest one or two, with the height of its centre held and springs that keep its bonds from stretching far, which can raise it. A point whose layer then moved by over 0.8 Å is passed over, so the easiest way in may be lower. It lay 4.9 Å from the slab, and at -0.20 eV against the free molecule in rev-vdW-DF2. So no clear barrier over the gas was seen, but the potential may hide one further in.", "in_rev-vdW-DF2": {"bonded": "Ir to 5 Ir; C to 1 Ir (×7)", "bonded_on_the_clean_face": "Ir to 5 Ir; C to 1 Ir (×7)", "bonds_to_the_slab_Å": {"Ir1–Ir(s)": [2.58, 2.62, 2.67, 2.73, 2.84], "C6–Ir(s)": [2.32], "C9–Ir(s)": [2.1], "C11–Ir(s)": [2.18], "C13–Ir(s)": [2.21], "C15–Ir(s)": [2.19], "C17–Ir(s)": [2.21], "C27–Ir(s)": [2.17]}, "own_bonds_Å": {"C2–C6": 1.5, "Ir1–C7": 2.19, "C6–C7": 1.51, "C7–C9": 1.52, "C9–C11": 1.52, "C6–C13": 1.44, "C11–C13": 1.47, "C15–C17": 1.43, "Ir1–C19": 2.11, "C17–C19": 1.48, "C19–C21": 1.53, "C21–C24": 1.54, "C15–C27": 1.5, "C24–C27": 1.55}, "bader_charge_e": -0.44, "bader_charges_e": {"Ir1": 0.23, "C2": 0.03, "C6": -0.06, "C7": -0.1, "C9": -0.1, "C11": -0.1, "C13": -0.09, "C15": -0.1, "C17": -0.09, "C19": -0.11, "C21": 0.05, "C24": 0.04, "C27": -0.1}, "work_function_eV": {"the_layer_alone": 4.12, "with_it": 3.85}, "wavenumbers_cm-1": "84 103 118 138 151 159 180 189 205 216 217 236 288 327 359 388 403 414 455 484 516 529 556 587 600 613 724 728 778 806 822 837 846 858 876 897 901 903 911 941 947 988 990 994 1009 1018 1020 1043 1063 1112 1117 1138 1176 1188 1194 1212 1252 1262 1264 1282 1309 1322 1347 1355 1396 1422 1425 1432 1442 2875 2883 2906 2919 2931 2952 2958 2962 2969 2981 2996 3009 3048 3064 3109", "to_the_nearest_spectators_Å": ["H12–H(l) 1.82", "H25–H(l) 2.02", "C13–C(l) 2.78"], "structure_Å": "Ir1 0.00 0.00 0.74; C2 2.78 0.75 2.96; H3 2.30 1.60 2.44; H4 2.12 0.49 3.81; H5 3.73 1.09 3.38; C6 2.88 -0.45 2.06; C7 1.57 -1.14 1.74; H8 1.07 -1.33 2.71; C9 2.02 -2.48 1.17; H10 1.31 -3.30 1.29; C11 3.44 -2.75 1.65; H12 3.59 -3.59 2.36; C13 3.93 -1.44 2.10; H14 4.78 -1.38 2.78; C15 -3.09 0.21 2.01; H16 -4.12 0.49 2.22; C17 -2.07 1.20 2.20; H18 -2.36 2.22 2.49; C19 -0.74 0.68 2.59; H20 -0.04 1.48 2.87; C21 -0.94 -0.36 3.70; H22 0.02 -0.65 4.16; H23 -1.53 0.11 4.51; C24 -1.68 -1.59 3.16; H25 -0.95 -2.30 2.77; H26 -2.21 -2.10 3.99; C27 -2.71 -1.23 2.06; H28 -3.60 -1.87 2.15; Ir(s) -0.39 1.42 -1.48; Ir(s) 0.12 -1.31 -1.54; Ir(s) 1.99 0.52 -0.82; Ir(s) -2.56 1.02 0.05; Ir(s) -2.05 -1.65 0.03; Ir(s) 4.28 -0.34 0.21; Ir(s) 2.51 -2.19 -0.85; Ir(s) 4.84 -3.06 0.00; H(l) 3.79 -5.38 2.15; H(l) -0.58 -4.28 2.58; C(l) 5.47 0.80 1.54"}, "doubts": ["Some of these results are doubtful; see the notes after them."], "notes_on_the_results": {"doubts": ["Ir(MeCp)(chd)* has a ring that lies on the surface, and holds its Ir by only one carbon, so it's well on the way to splitting.", "Ir(MeCp)(chd)* on the clean face has a ring that lies on the slab, and holds its Ir by only one carbon, so it's well on the way to splitting.", "In rev-vdW-DF2 1 of 4 starts of Ir(MeCp)(chd)* on the clean face didn't stay as they were. The lowest of those became Ir(chd)* + (MeCp)*, 0.50 eV above the given state, which may be short-lived."]}, "run_times": ["a search for a fragment's layers with the learned potential PET-MAD (224 atoms): 5,634 s on 16 vCPUs (AMD EPYC).", "anneals by molecular dynamics, and relaxations with a learned potential, and not DFT (159 atoms): 67 s on one shared H100.", "relaxations with a learned potential, and not DFT, 2 runs (159 to 187 atoms): 1 to 3 s each on one shared H100.", "rev-vdW-DF2 relaxation of a slab in our DFT code, 8 runs (159 to 187 atoms): 487 to 1,754 s each on 16 vCPUs (AMD EPYC, Intel Xeon).", "rev-vdW-DF2 single point on a slab in our DFT code, with a search for lower electronic states, 5 runs (159 to 187 atoms): 116 to 2,142 s each on 16 vCPUs (AMD EPYC, Intel Xeon).", "a search for a fragment's poses with the learned potential PET-MAD (148 atoms): 3,500 s on 16 vCPUs (Intel Xeon).", "a search for a fragment's poses among spectators with the learned potential PET-MAD (187 atoms): 2,254 s on 16 vCPUs (AMD EPYC).", "r²SCAN+rVV10 single point on a slab in our DFT code, with a search for lower electronic states, 4 runs (159 to 187 atoms): 355 to 528 s each on 16 vCPUs (AMD EPYC, Intel Xeon).", "optB88-vdW single point on a slab in our DFT code, with a search for lower electronic states, 4 runs (159 to 187 atoms): 93 to 200 s each on 16 vCPUs (AMD EPYC).", "RPBE single point on a slab in our DFT code, with a search for lower electronic states, 4 runs (159 to 187 atoms): 91 to 200 s each on 16 vCPUs (AMD EPYC, Intel Xeon).", "rev-vdW-DF2 force constants of an adsorbate by finite differences in our DFT code, 5 runs (187 atoms): 1,575 to 3,860 s each on 16 vCPUs (AMD EPYC, Intel Xeon).", "rev-vdW-DF2 relaxation with a molecule's height held in our DFT code, with the learned potential PET-MAD choosing the steps, 2 runs (187 atoms): 713 to 1,923 s each on 16 vCPUs (Intel Xeon).", "a run of our DFT code that needed more memory (159 atoms): 807 s on 16 vCPUs (AMD EPYC).", "rev-vdW-DF2 single point on a slab in our DFT code, with a search for lower electronic states (159 atoms): 362 s on 32 vCPUs (AMD EPYC)."]}